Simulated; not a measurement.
{"formula": "Ga2TeS4", "space_group": "I4/m", "property": "large polarons", "method": {"name": "r²SCAN+rVV10, by Fröhlich's model and Feynman's solution of it, from the band masses, the Born charges and the vibrations at Γ, with the response to a field in r²SCAN", "program": "dft", "known_error": "In our tests on six simple semiconductors and halides, the electrons' coupling lay within 20% of the value that follows from measurements in five (listed by Devreese, arXiv:cond-mat/0004497) and was half of it in CuCl (whose measured phonon we took from memory), and holes, edges of d or f bands and compounds of Pb, Bi or Po weren't tested."}, "notes": ["Spin–orbit coupling is left out. Where an edge is made of the levels of Te, other than s levels, it can change that carrier's mass severalfold, and the other values change with the mass.", "Masses are in electron masses, at the polar phonons' energy from each band edge, and α is the Fröhlich coupling. The model leaves out short-range forces, which can trap a carrier whatever its α.", "Here k is in the reciprocal vectors of the cell that is given.", "The remaining notes are on the crystal's structure and ground state.", "The gap in r²SCAN+rVV10 is typically 20 to 30% too narrow, by our tests."], "values": {"electron_frohlich_coupling": 0.958, "electron_polaron_binding_meV": 31, "electron_polaron_mass_m_e": 0.43, "hole_frohlich_coupling": 1.53, "hole_polaron_binding_meV": 50, "hole_polaron_mass_m_e": 1.2, "mean_longitudinal_polar_phonon_meV": 32}, "structure": {"cell": {"a": 7.246, "c": 6.138}, "sites": [["Ga", "4d", 0, 0.5, 0.25], ["Te", "2a", 0, 0, 0], ["S", "8h", 0.1662, 0.333, 0]], "relaxed_in": "r²SCAN+rVV10", "starting_structure": "a calculated one from the Alexandria database"}, "ground_state": {"method": "r²SCAN+rVV10", "program": "dft", "energy_above_hull_meV_per_atom": 8, "magnetic_order": "none"}, "notes_on_the_results": {"notes": ["ε∞ is 7.27 and ε₀ is 16.6, and 1/ε∞ − 1/ε₀, as a mean over directions, is 0.0747. The longitudinal polar modes that screen most lie between 15 and 45 meV. One mean stands for them only roughly.", "Electrons, at a point near k = (0.27, 0.17, 0): the conductivity mass is 0.36, and α uses ⟨√m⟩² = 0.37. Summed over the polar modes, α is 0.96, and with a mean phonon of 32 meV the length √(ħ/2mω) is 17.9 Å. The polaron is bound by 30.9 meV, and its mass is 0.43. Another valley at a point near k = (0.89, 0.04, 0), 0.12 eV further from the gap, is left out.", "Holes, at a point near k = (0, 0, 0.52): the conductivity mass is 0.92, and α uses ⟨√m⟩² = 0.94. Summed over the polar modes, α is 1.53, and with a mean phonon of 32 meV the length √(ħ/2mω) is 11.3 Å. The polaron is bound by 49.6 meV, and its mass is 1.2."]}, "run_times": {"this_property": ["r²SCAN+rVV10 finite-difference Γ-point phonons with their ground state (7 atoms, 96 k-points): 32 s on 16 vCPUs (Intel Xeon).", "r²SCAN DFPT permittivity and Born charges with their ground state (7 atoms, 96 k-points, further k-points of its own for the field's response): 12 s on 16 vCPUs (AMD EPYC).", "r²SCAN+rVV10 single point with band energies (7 atoms, 4×4×4 k-mesh, bands at 197 k-points): 7 s on 16 vCPUs (Intel Xeon).", "r²SCAN+rVV10 single point with band energies, 7 runs (7 atoms, 4×4×4 k-mesh): from 13 s (bands at 1 k-point) to 34 s (bands at 99 k-points) on 4 vCPUs (Intel Xeon), summing to 2.0 min.", "Together these used 22 vCPU-minutes."]}}